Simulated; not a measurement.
{"formula": "AgScSe2", "space_group": "P-3m1", "property": "point defect", "of": {"defect": "Ag vacancy"}, "method": {"name": "HSE06 supercell at one k-point, with the atoms held where r²SCAN left them after a search in PBEsol, and corrected for its size", "program": "VASP 6.6.1, with our DFT code for the band gap and the permittivities, and pydefect 0.10.1 for the correction"}, "notes": ["Charges from +1 to −1 were calculated, in a supercell of 48 atoms whose images lie 10.2 Å apart. There, at one mean-value k-point, away from Γ, VASP relaxed five defect structures with PBEsol, and then, with r²SCAN, the best at each charge that the defect held. A relaxation stops, often at its first step in the second functional, once it is predicted to gain under 4 meV more in the first or 8 meV in the second, and that gain is counted. One that runs out of steps may have up to 50 meV left. The size correction (after Kumagai and Oba) uses a static permittivity of 16 to 27 by axis.", "A shallow level's depth isn't the hybrid's own, since the model takes its mass and permittivity from the study in r²SCAN.", "The remaining notes are on the crystal's structure and ground state.", "r²SCAN puts Cu's and Ag's filled d levels too high, so such a compound's gap is typically 0.6 to 1.1 eV too narrow, and can close."], "caution": "Some of these results are doubtful; see the notes after them.", "structure": {"cell": {"a": 3.896, "c": 6.627}, "sites": [["Ag", "1a", 0, 0, 0], ["Sc", "1b", 0, 0, 0.5], ["Se", "2d", "1/3", "2/3", 0.2683]], "relaxed_in": "r²SCAN", "starting_structure": "a calculated one from the Materials Project"}, "values": {"host_band_gap_eV": 1.52, "stable_charges": [0, -1], "transition_levels": [{"charges": "0/-1", "above_valence_band_eV": 0.01, "below_conduction_band_eV": 1.51, "kind": "shallow acceptor"}]}, "ground_state": {"method": "r²SCAN", "program": "our DFT code", "energy_above_hull_meV_per_atom": 0, "magnetic_order": "none"}, "notes_on_the_results": {"notes": ["VASP then ran HSE06 on two of the defect's structures and on the perfect cell, with the atoms held. Those are the states that were stable in r²SCAN or might become so, and the hybrid hasn't tested any other charge. The valence-band top is the perfect cell's highest level, moved by r²SCAN's step from its k-point to the true top, and the gap of 1.5 eV is HSE06's by our DFT code.", "As the Fermi level rises through the gap, the defect's charge goes from 0 to −1. (0/−1) is shallow: no deeper state of its hole was found, and a hydrogen-like model with a calculated band mass of 0.41 free-electron masses binds it by roughly 0.011 eV. No positive state was found to be stable in the gap.", "Counting from the valence-band top, the study from r²SCAN's energies, in the same gap, has (0/−1) shallow, about 0.011 eV from the valence-band top by a hydrogen-like model.", "At a charge of −1, its 6 nearest Se (at first 2.87 Å away) move by under 0.05 Å on average, and its 2 nearest Sc (at first 3.31 Å away) move by under 0.05 Å on average.", "In HSE06 some of the charge is in a band at a charge of 0, so that state is left out.", "These further numbers aren't settled. A state at a charge of 0 isn't counted, since some of the charge is in a band. If it is counted, then by HSE06's own states, at 0 and −1, (0/−1) lies 0.15 eV inside the valence band. The energy of so spread a hole depends on the cell. At its one k-point, the perfect crystal's highest filled level lies 0.38 eV below the valence-band top, and the hole gains up to 0.13 eV by exchange with itself."], "on_the_method": {"known_error": "This sort of defect wasn't checked systematically, but donors' levels deeper than 0.1 eV were 0.3 eV from measured ones on average, and anion vacancies' 0.5 eV."}}, "run_times": {"this_property": ["Our DFT code, r²SCAN single point (4 atoms, 144 k-points): 5 s on 4 vCPUs (AMD EPYC).", "Our DFT code, HSE06 single point with band energies (4 atoms, 196 k-points, bands at 3 k-points): 34 s on 16 vCPUs (AMD EPYC).", "Our DFT code, r²SCAN single point with band energies (4 atoms, 243 k-points, bands at 4 k-points): 5 s on 4 vCPUs (AMD EPYC).", "Our DFT code, r²SCAN DFPT Γ-point phonons, permittivity and Born charges with their ground state (4 atoms, 196 k-points, 405-point k-mesh for the density and further k-points of its own for the field's response): 72 s on 4 vCPUs (AMD EPYC).", "pydefect, finite-size charge corrections, 5 runs: 2 s each on 4 vCPUs (AMD EPYC), summing to 10 s.", "Its runs, timed or not, include those on the perfect crystal, and the semilocal search for the defect's structures."]}}